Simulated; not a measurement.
{"formula": "Ca8AgN4", "space_group": "I4/m", "property": "relaxed structure and formation energy", "method": {"name": "r²SCAN", "program": "dft", "known_error": "On compounds other than oxides and halides in our tests, it missed measured formation enthalpies by 0.06 eV per atom and volumes by 1.6% on average. Its competing phases and elements may have used any of our builds. Put on one zero, their energies agreed within 0.13 meV per atom in nine of ten, but about one magnetic run in fifty ended in another state."}, "notes": ["A learned potential took the relaxation's first steps, and DFT finished it. No distortion of lower symmetry was looked for, except any that an order of spins or orbitals brings, so the crystal may be unstable against one.", "The hull is built from a list of measured and predicted phases of these elements, in the same method. Most of those were relaxed by a learned potential and then loosely by DFT, which in a few left the potential's cell as it was.", "In our tests the cohesive energies of 22 transition metals missed by 0.4 eV per atom on average, and a compound carries its elements' errors in proportion.", "The states at the Fermi level are averaged over about 0.1 eV.", "A label such as Ca1 counts that element's sites, in the structure's order.", "The formation energy is relative to fcc Ag, fcc Ca and N₂ molecules.", "Our list of phases has no other structure of this formula, so none was compared."], "caution": "Some of these results are doubtful; see the notes after them.", "structure": {"cell": {"a": 12.467, "c": 3.593}, "sites": [["Ag", "2a", 0, 0, 0], ["Ca", "8h", 0.0429, 0.3357, 0], ["Ca", "8h", 0.3046, 0.3476, 0], ["N", "8h", 0.1542, 0.6691, 0]], "relaxed_in": "r²SCAN", "before_relaxation": {"source": "a calculated one from the Alexandria database", "space_group": "I4/m", "cell": {"a": 12.508, "c": 3.628}, "sites": [["Ag", "2a", 0, 0, 0], ["Ca", "8h", 0.0431, 0.3354, 0], ["Ca", "8h", 0.3053, 0.3481, 0], ["N", "8h", 0.1538, 0.669, 0]]}}, "values": {"formation_energy_eV_per_atom": -0.768, "energy_above_hull_meV_per_atom": 71, "cohesive_energy_eV_per_atom": 3.74, "band_gap_eV": 0.0, "states_at_fermi_level_per_eV_per_atom": 0.24, "unenhanced_sommerfeld_coefficient_mJ_per_K2_per_mol_of_atoms": 0.56, "density_g_per_cm3": 2.88, "volume_Å3_per_atom": 21.48, "magnetic_order": "ferromagnetic", "kind_of_order_is_decided_in_this_method": false, "net_moment_μB_per_formula_unit": 0.81, "dimensions_of_bonding": 3, "is_polar": false, "nearest_neighbours_Å": {"Ca–N": 2.39, "Ag–Ca": 3.57}, "neighbours": {"Ag": "8 Ca at 3.57 Å and 2 Ag at 3.59 Å", "Ca1": "3 N (2 at 2.39 and 1 at 2.46 Å) [distorted CaN₃ trigonal plane]", "Ca2": "3 N (1 at 2.43 and 2 at 2.47 Å), 9 Ca at 3.27 to 3.59 Å and 2 Ag at 3.57 Å", "N": "6 Ca at 2.39 to 2.47 Å [NCa₆ octahedron, angles 84 to 97°]"}, "lowest_mixture_of_other_formulas": [{"formula": "Ca2N", "space_group": "R-3m", "share_of_atoms": 0.692, "formation_energy_eV_per_atom": -0.897, "structure_is_from": "the Materials Project"}, {"formula": "Ca2AgN", "space_group": "Cmcm", "share_of_atoms": 0.308, "formation_energy_eV_per_atom": -0.707, "structure_is_by_analogy": true}], "energy_above_that_mixture_meV_per_atom": 71}, "notes_on_the_results": {"notes": ["Through its 3 N, Ca1 shares an edge with 1 Ca, and corners with 13 Ca (Ca–N–Ca 90 to 177°). Through its 3 N, Ca2 shares edges with 3 Ca, and corners with 9 Ca (Ca–N–Ca 90 to 177°). That count leaves out Ag.", "The magnetic order is undecided, since no order with opposed spins was tried. DFT often gives a metal weak moments that the real one lacks, so this one's may not be real."]}, "run_times": {"relaxation_and_ground_state": ["The learned potential PET-MAD, first guess at the structure, which DFT may not use (13 atoms): 14 s on 4 vCPUs (Intel Xeon).", "r²SCAN single point, 2 runs (13 atoms): 11 s (40 k-points, spin-polarised) and 14 s (192 k-points, light settings) on 4 vCPUs (AMD EPYC).", "r²SCAN single point, 4 runs (13 atoms): from 11 s (192 k-points, spin-polarised, light settings) to 27 s (324 k-points, spin-polarised) on 16 vCPUs (AMD EPYC), summing to 73 s.", "r²SCAN relaxation, 2 runs (13 atoms, 135 k-points): 12 s (4 steps) and 17 s (spin-polarised, 5 steps) on 16 vCPUs (AMD EPYC).", "r²SCAN single point with band energies (13 atoms, 324 k-points, bands at 114 k-points, spin-polarised): 36 s on 16 vCPUs (AMD EPYC).", "Together these used 39 vCPU-minutes."]}}